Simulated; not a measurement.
{"formula": "Rb3Pr3P4S16", "space_group": "P-1", "property": "point defect", "of": {"defect": "interstitial Pr"}, "method": {"name": "HSE06 supercell at one k-point, with the atoms held where r²SCAN+rVV10 left them after a search in PBEsol, and corrected for its size, with the 4f electrons of Pr held in the core, as many as Pr³⁺ has", "program": "VASP 6.6.1, with our DFT code for the band gap and the permittivities, and pydefect 0.10.1 for the correction", "known_error": "This sort of defect wasn't checked systematically, but donors' levels deeper than 0.1 eV were 0.3 eV from measured ones on average, and anion vacancies' 0.5 eV; any level at which the 4f shell of Pr gains or loses an electron is missing, and so is any charge that needs one."}, "notes": ["Charges from +3 to −3 were calculated, in a supercell of 104 atoms whose images lie 12.8 Å apart. There, at one mean-value k-point, away from Γ, VASP relaxed 16 defect structures with PBEsol, and then, with r²SCAN+rVV10, the best at each charge that the defect held. A relaxation stops, often at its first step in the second functional, once it is predicted to gain under 4 meV more in the first or 8 meV in the second, and that gain is counted. One that runs out of steps may have up to 50 meV left. The size correction (after Kumagai and Oba) uses a static permittivity of 6.2 to 9.6 by axis.", "The remaining notes are on the crystal's structure and ground state.", "Pr is calculated as trivalent, with its 4f electrons held in the core, so their moment and levels are left out. Its PAW file is pslibrary's, regenerated with an added f projector that was set by agreement with VASP.", "The gap in r²SCAN+rVV10 is usually too narrow, but the 4f levels that are left out, above all Pr's and Tb's, can really lie inside a wide gap, and make the real one narrower still."], "caution": "Some of these results are doubtful; see the notes after them.", "values": {"host_band_gap_eV": 3.27, "stable_charges": [3, 1, 0, -1, -3], "further_charges_may_be_stable": true, "transition_levels": [{"charges": "+3/+1", "above_valence_band_eV": 1.49, "below_conduction_band_eV": 1.78}, {"charges": "+1/0", "above_valence_band_eV": 1.88, "below_conduction_band_eV": 1.39}, {"charges": "0/-1", "above_valence_band_eV": 2.29, "below_conduction_band_eV": 0.98}, {"charges": "-1/-3", "above_valence_band_eV": 3.09, "below_conduction_band_eV": 0.18}]}, "structure": {"cell": {"a": 9.267, "b": 10.505, "c": 14.499, "alpha": 83.52, "beta": 87.93, "gamma": 80.34}, "sites": [["Rb", "2i", 0.1105, 0.1901, 0.2537], ["Rb", "2i", 0.231, 0.4207, 0.6492], ["Rb", "2i", 0.2934, 0.9181, 0.923], ["Pr", "2i", 0.2462, 0.4685, 0.9978], ["Pr", "2i", 0.2571, 0.7193, 0.2644], ["Pr", "2i", 0.2681, 0.9836, 0.5254], ["P", "2i", 0.0329, 0.2791, 0.9021], ["P", "2i", 0.0528, 0.7465, 0.489], ["P", "2i", 0.4944, 0.4281, 0.1848], ["P", "2i", 0.4928, 0.0647, 0.6853], ["S", "2i", 0.0011, 0.6839, 0.9612], ["S", "2i", 0.0589, 0.9133, 0.3959], ["S", "2i", 0.0581, 0.876, 0.1244], ["S", "2i", 0.0752, 0.5581, 0.1751], ["S", "2i", 0.1279, 0.5891, 0.4228], ["S", "2i", 0.1569, 0.2522, 0.4667], ["S", "2i", 0.1799, 0.747, 0.6011], ["S", "2i", 0.252, 0.2593, 0.883], ["S", "2i", 0.2732, 0.0803, 0.7038], ["S", "2i", 0.2862, 0.6311, 0.8281], ["S", "2i", 0.3957, 0.9414, 0.1949], ["S", "2i", 0.3943, 0.2885, 0.1389], ["S", "2i", 0.43, 0.4662, 0.314], ["S", "2i", 0.4436, 0.6016, 0.0959], ["S", "2i", 0.4476, 0.1016, 0.3789], ["S", "2i", 0.4511, 0.7852, 0.4058]], "relaxed_in": "r²SCAN+rVV10", "starting_structure": "a measured one from the Crystallography Open Database"}, "ground_state": {"method": "r²SCAN+rVV10", "program": "our DFT code", "energy_above_hull_meV_per_atom": 0, "magnetic_order_without_4f_moments": "none"}, "notes_on_the_results": {"notes": ["VASP then ran HSE06 on seven of the defect's structures and on the perfect cell, with the atoms held. Those are the states that were stable in r²SCAN or might become so, and the hybrid hasn't tested any other charge. The valence-band top is the perfect cell's highest level, moved by r²SCAN's step from its k-point to the true top, and the gap of 3.3 eV is HSE06's by our DFT code. The 4f electrons of Pr are held in the core, so any band edge, level or trapping that they would bring is left out.", "As the Fermi level rises through the gap, the defect's charge goes from +3 to +1, then 0, then −1, then −3. (+3/+1) lies 1.49 eV above the valence-band top and 1.78 eV below the conduction-band bottom. It takes more than one electron at once, but there the charge +2 lies 0.07 eV higher, so near that a negative U isn't shown. (+1/0) lies 1.88 eV above the valence-band top and 1.39 eV below the conduction-band bottom. (0/−1) lies 2.29 eV above the valence-band top and 0.98 eV below the conduction-band bottom. (−1/−3) lies 3.09 eV above the valence-band top and 0.18 eV below the conduction-band bottom. It takes more than one electron at once (negative U), and there the charge −2 lies 0.28 eV higher.", "Counting from the valence-band top, the study from r²SCAN+rVV10's energies, in the same gap, has (+3/+1) at 1.50 eV; (+1/0) at 1.99 eV; (0/−1) at 2.27 eV; (−1/−3) at 3.06 eV.", "At a charge of +3, it has 7 S at 2.77 to 3.30 Å, and 2 S atoms have moved 1.1 to 1.2 Å off their sites. At a charge of +1, it has 4 S at 2.55 to 3.02 Å, and 4 S atoms have moved 0.7 to 0.8 Å off their sites. At a charge of 0, with one unpaired electron and 63% of the atoms' spin on two Pr, it has 5 S at 2.58 to 3.02 Å and 1 P at 2.92 Å, and one S atom has moved 2.0 Å away from it. At a charge of −1, it has 5 S at 2.61 to 3.17 Å, and one S atom has moved 2.0 Å away from it. At a charge of −3, it has 5 S at 2.64 to 3.08 Å and 1 P at 3.21 Å, and 2 S atoms have moved 1.7 to 1.9 Å off their sites.", "At a charge of −1 and −3 at least one starting structure didn't settle, or rearranged the whole cell, and is left out. That near the conduction-band bottom, and at so high a charge, (−1/−3) may not lie in the gap at all, given the error of the correction for the cell's size.", "Each charge's spin was chosen at a k-point that splits degenerate levels, and in PBEsol unless another came close there, so a higher one may be the true one. Only its likeliest places were calculated, so a lower one may have been missed. At a charge of 0 and −1 it has pushed one S so far that it may have taken that atom's site, and left that atom as the interstitial. The two may then cost less apart. Only the nearest neighbours are listed, so longer bonds may be left out.", "In the study in r²SCAN, the last electron at a charge of −3 is bound hardly more deeply, if at all, than one that traps itself in the perfect crystal, which gains perhaps 0.25 eV with its self-interaction avoided. So it may belong or pass to the host, and that charge may not be stable. HSE06 often makes so wide a gap too narrow, by a few tenths of an eV or, in the widest, by over 2 eV, so levels may lie further from one edge or both than is given, and one just inside the true gap may be missed."]}, "run_times": {"this_property": ["Our DFT code, r²SCAN single point, 2 runs (52 atoms): 21 s (8 k-points) and 33 s (32 k-points) on 16 vCPUs (Intel Xeon).", "Our DFT code, r²SCAN single point with band energies, 4 runs (52 atoms): from 17 s (18 k-points, bands at 4 k-points) to 90 s (8 k-points, bands at 41 k-points) on 16 vCPUs (Intel Xeon), summing to 3.5 min.", "Our DFT code, HSE06 single point with band energies (52 atoms, 4 k-points, bands at 3 k-points): 13 min on 32 vCPUs (Intel Xeon).", "Our DFT code, r²SCAN DFPT Γ-point phonons, permittivity and Born charges with their ground state (52 atoms, 12 k-points, 16-point k-mesh for the field's response in a reduced basis): 2.4 h on 16 vCPUs (AMD EPYC).", "pydefect, finite-size charge corrections, 26 runs: 2 to 3 s each on 4 vCPUs, summing to 62 s.", "Its runs, timed or not, include those on the perfect crystal, and the semilocal search for the defect's structures."]}}